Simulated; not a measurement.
{"formula": "C13H18N2OS", "space_group": "Cc", "property": "band gap", "method": {"name": "HSE06, without phonons or spin–orbit coupling, but for the values that name the coupling", "program": "dft", "known_error": "In our tests on crystals of molecules or rare-gas atoms, HSE06's gap was 2 to 4.6 eV narrower than our G₀W₀'s and 3.8 narrower than one measured band gap, though 0.3 above one edge of absorption."}, "notes": ["HSE06's band edges were sought on its k-mesh, at points where the ground state's bands lie at or near their edges, and where its own levels pointed to a narrower gap. So a place that symmetry doesn't fix is usually taken from those bands, and is only rough.", "Coordinates of k are in the reciprocal axes of the conventional cell."], "values": {"band_gap_eV": 4.18, "gap_type": "indirect, but nearly direct", "valence_top_at": "zone-boundary point k = (0, 1, 0)", "conduction_bottom_at": "near k = (0, 0, 0.33)", "least_direct_gap_eV": 4.2, "least_direct_gap_at": "zone-boundary point k = (0, 1, 0)", "band_gap_with_spin_orbit_eV": 4.18}, "structure": {"cell": {"a": 10.325, "b": 14.344, "c": 8.88, "beta": 111.81}, "sites": [["C", "4a", 0, 0.0125, 0], ["C", "4a", 0.0083, 0.3075, 0.4409], ["C", "4a", 0.0234, 0.1075, 0.9846], ["C", "4a", 0.0859, 0.0347, 0.6376], ["C", "4a", 0.0933, 0.3092, 0.7463], ["C", "4a", 0.128, 0.1541, 0.1066], ["C", "4a", 0.1377, 0.3628, 0.4521], ["C", "4a", 0.1902, 0.0117, 0.2617], ["C", "4a", 0.2106, 0.1069, 0.2472], ["C", "4a", 0.2561, 0.3449, 0.614], ["C", "4a", 0.2953, 0.4089, 0.8883], ["C", "4a", 0.3943, 0.1117, 0.5051], ["C", "4a", 0.4706, 0.1733, 0.0884], ["H", "4a", 0.0285, 0.2326, 0.4344], ["H", "4a", 0.0675, 0.3277, 0.8504], ["H", "4a", 0.0699, 0.1084, 0.6487], ["H", "4a", 0.1148, 0.4376, 0.4405], ["H", "4a", 0.1225, 0.2351, 0.758], ["H", "4a", 0.1481, 0.2275, 0.0952], ["H", "4a", 0.1741, 0.343, 0.3553], ["H", "4a", 0.2526, 0.027, 0.8688], ["H", "4a", 0.2851, 0.2708, 0.6205], ["H", "4a", 0.3322, 0.0805, 0.5687], ["H", "4a", 0.3481, 0.3852, 0.6251], ["H", "4a", 0.372, 0.4957, 0.7604], ["H", "4a", 0.3837, 0.217, 0.0871], ["H", "4a", 0.4203, 0.175, 0.8297], ["H", "4a", 0.4569, 0.0578, 0.4768], ["H", "4a", 0.438, 0.1004, 0.0875], ["H", "4a", 0.4643, 0.1643, 0.5812], ["H", "4a", 0.4579, 0.3551, 0.377], ["O", "4a", 0.3078, 0.1591, 0.3624], ["N", "4a", 0.2144, 0.3637, 0.7522], ["N", "4a", 0.3947, 0.4662, 0.8729], ["S", "4a", 0.2704, 0.3966, 0.0658]], "relaxed_in": "r²SCAN+rVV10", "starting_structure": "a measured one from the Crystallography Open Database"}, "ground_state": {"method": "r²SCAN+rVV10", "program": "dft", "energy_above_hull_meV_per_atom": 157, "band_gap_eV": 3.38, "magnetic_order": "none"}, "notes_on_the_results": {"notes": ["Spin–orbit coupling doesn't change the gap in r²SCAN on this structure, and so is taken not to change HSE06's."]}, "run_times": {"this_property": ["HSE06 single point with band energies (70 atoms, 12 k-points, bands at 6 k-points): 40 s on 16 vCPUs (AMD EPYC).", "r²SCAN single point, 2 runs (70 atoms): 17 s (3×3×3 k-mesh) and 33 s (84 k-points) on 16 vCPUs (Intel Xeon).", "r²SCAN single point with band energies, 3 runs (70 atoms, 3×3×3 k-mesh): from 12 s (bands at 11 k-points) to 70 s (bands at 67 k-points) on 16 vCPUs, summing to 2.3 min.", "r²SCAN+SOC single point with band energies (70 atoms, 3×3×3 k-mesh, with a search for the band edges over many further k-points): 2.0 min on 16 vCPUs (Intel Xeon).", "Together these used 92 vCPU-minutes.", "Of these, the runs added for a study of the band edges with spin–orbit coupling (methods run: r²SCAN, r²SCAN+SOC) used 82 vCPU-minutes.", "A calculation may also rest on runs that weren't added for it."]}}